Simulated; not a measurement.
{"formula": "Ba4Ru3NbO12", "space_group": "R-3m", "property": "magnetic ground state among collinear orders", "method": {"name": "r²SCAN", "program": "dft", "known_error": "On oxides and halides that come out as metals without a U in our tests, it told rightly whether a magnet has a net moment or is an antiferromagnet in 25 of 44, and gave moments to 32 of 38 that have no magnetic order. Its competing phases and elements may have used any of our builds. Put on one zero, their energies agreed within 0.13 meV per atom in nine of ten, but about one magnetic run in fifty ended in another state."}, "notes": ["The moments are spins alone, and a site's is that within a sphere whose radius is about 0.4 of its atom's shortest bond. That holds only a third to three quarters of a 4d or 5d ion's spin.", "A label such as Ru1 counts that element's sites, in the structure's order.", "Without a U, r²SCAN can turn an insulating oxide or halide with moments into a metal.", "r²SCAN can give a metal moments that are too large, or that the real one lacks, and can choose the wrong order."], "caution": "Some of these results are doubtful; see the notes after them.", "structure": {"cell": {"a": 5.767, "c": 28.645}, "sites": [["Ba", "6c", 0, 0, 0.2139], ["Ba", "6c", 0, 0, 0.3708], ["Ru", "3a", 0, 0, 0], ["Ru", "6c", 0, 0, 0.088], ["Nb", "3b", 0, 0, 0.5], ["O", "18h", 0.1564, 0.8436, 0.9556], ["O", "18h", 0.1643, 0.8357, 0.5394]], "relaxed_in": "r²SCAN", "starting_structure": "a calculated one from the Open Quantum Materials Database"}, "values": {"magnetic_order": "antiferromagnetic", "kind_of_order_is_decided_in_this_method": true, "net_moment_μB_per_formula_unit": 0.0, "site_moments_μB": {"Ru1": [0.29, -0.29], "Ru2": [0.86, -0.86, 0.81, -0.81], "Nb": [0.04, -0.04], "O1": [0.11, -0.11, 0.05, -0.05], "O2": [0.06, -0.06]}, "list_of_orders": [{"order": "the ground state's order (spins opposed in half of the Ru1–Ru2 pairs at 2.51 Å and none of the Ru2–Ru2 pairs at 5.60 Å)", "energy_meV_per_magnetic_atom": -3.7}, {"order": "parallel spins", "energy_meV_per_magnetic_atom": 0}, {"order": "spins opposed in none of the Ru1–Ru2 pairs at 2.51 Å and 1/3 of the Ru2–Ru2 pairs at 5.60 Å (0.5 μB on Ru)", "energy_meV_per_magnetic_atom": 6.7}]}, "ground_state": {"method": "r²SCAN", "program": "dft", "energy_above_hull_meV_per_atom": 0}, "notes_on_the_results": {"notes": ["By their coarse meshes of k-points, the list's energies can be several meV off.", "Spins are opposed in all of the Ru2–Ru2 pairs at 5.04 Å and in none at 5.60 Å. The spins form (001) layers 4.5 to 5.0 Å apart, two up and two down.", "This is the lowest state found from 19 collinear starts. The list's distances and energies, per magnetic atom, are from rougher runs with fewer k-points, on the structure relaxed from parallel spins. With the two compared states relaxed and with the full k-points, this state lies 9.0 meV per magnetic atom below parallel spins. The list leaves out further states, from +9.8 up. The atoms that count as magnetic here are 2/3 of the Ru.", "The Ru ions lie on a symmetry axis and, by a rough count from the net moment, may have their d level partly filled. Uniform strains that split it led to no clearly lower state, but no run started from a Jahn–Teller distortion that alternates from ion to ion. So r²SCAN could have missed a gap that needs such a distortion, or an order of the orbitals or charges.", "In its magnetic order, a distortion shifts atoms by up to 0.02 Å, which is averaged out in the structure that is given.", "The ground state leaves out spin–orbit coupling, which is strong on Ru, and can change or remove the moments, and with them the order and any gap."]}}